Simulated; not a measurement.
{"formula": "Ba2Pd3Al9", "space_group": "C2/c", "property": "electric field gradients and quadrupole couplings", "method": {"name": "r²SCAN", "program": "our DFT code", "known_error": "In our tests on 74 crystals, 83 quadrupole couplings of various elements lay typically 10% from the measured ones, and within 25% four times in five, though small ones can be far off."}, "notes": ["The gradients are for atoms at rest. Vzz is the tensor's principal value of largest size. A coupling is the size of eQVzz/h, for the isotope's tabulated quadrupole moment Q (Stone, IAEA, INDC(NDS)-0833, 2021). A site's number counts its element's sites in the structure's order."], "caution": "Some of these results are doubtful; see the notes after them.", "structure": {"cell": {"a": 13.734, "b": 7.829, "c": 10.969, "beta": 115.08}, "sites": [["Ba", "8f", 0.169, 0.083, 0.2489], ["Pd", "4c", 0.25, 0.25, 0], ["Pd", "8f", 0.0833, 0.2476, 0.5006], ["Al", "4e", 0, 0.38, 0.25], ["Al", "8f", 0.0604, 0.0914, 0.9273], ["Al", "8f", 0.0935, 0.4165, 0.0358], ["Al", "8f", 0.0978, 0.3247, 0.7462], ["Al", "8f", 0.2206, 0.4214, 0.4314]], "relaxed_in": "r²SCAN", "starting_structure": "a calculated one from the Alexandria database"}, "values": {"sites": {"Ba": {"Vzz_1e21_V_per_m2": 2.4, "asymmetry": 0.26, "isotope": "137Ba", "quadrupole_coupling_size_MHz": 13.7, "highest_NQR_line_MHz": 6.93}, "Pd1": {"Vzz_1e21_V_per_m2": 3.15, "asymmetry": 0.25, "isotope": "105Pd", "quadrupole_coupling_size_MHz": 50.3, "highest_NQR_line_MHz": 14.9}, "Pd2": {"Vzz_1e21_V_per_m2": -1.51, "asymmetry": 0.54, "isotope": "105Pd", "quadrupole_coupling_size_MHz": 24.1, "highest_NQR_line_MHz": 6.9}, "Al1": {"Vzz_1e21_V_per_m2": 1.51, "asymmetry": 0.24, "Vzz_axis": "at 61° to its shortest bond (to Al)", "isotope": "27Al", "quadrupole_coupling_size_MHz": 5.37, "highest_NQR_line_MHz": 1.59}, "Al2": {"Vzz_1e21_V_per_m2": 2.09, "asymmetry": 0.1, "Vzz_axis": "at 78° to its shortest bond (to Pd)", "isotope": "27Al", "quadrupole_coupling_size_MHz": 7.41, "highest_NQR_line_MHz": 2.22}, "Al3": {"Vzz_1e21_V_per_m2": 3.92, "asymmetry": 0.06, "Vzz_axis": "at 84° to its shortest bond (to Pd)", "isotope": "27Al", "quadrupole_coupling_size_MHz": 13.9, "highest_NQR_line_MHz": 4.16}, "Al4": {"Vzz_1e21_V_per_m2": 1.27, "asymmetry": 0.65, "Vzz_axis": "at 64° to its shortest bond (to Al)", "isotope": "27Al", "quadrupole_coupling_size_MHz": 4.52, "highest_NQR_line_MHz": 1.27}, "Al5": {"Vzz_1e21_V_per_m2": 1.67, "asymmetry": 0.27, "Vzz_axis": "at 78° to its shortest bond (to Pd)", "isotope": "27Al", "quadrupole_coupling_size_MHz": 5.91, "highest_NQR_line_MHz": 1.75}}}, "ground_state": {"method": "r²SCAN", "program": "our DFT code", "energy_above_hull_meV_per_atom": 79, "magnetic_order": "none"}, "notes_on_the_results": {"notes": ["By Löwdin's projections, Al2's p orbital along the axis of Vzz holds 0.60 electrons, and the two across it 0.74 each on average; Al3's p orbital along the axis of Vzz holds 0.53 electrons, and the two across it 0.77 each on average; Al5's p orbital along the axis of Vzz holds 0.63 electrons, and the two across it 0.74 each on average. These counts move charge from anions to cations, so they compare only between sites with like neighbours, and to about 0.03 electron. In our tests such counts followed large changes of a gradient, but not always those of about 10%.", "The gradient at Pd1 and Pd2 is what is left of large parts that cancel. In our repeats of gradients over 0.3 × 10²¹ V/m² that passed our other checks, our DFT code's and VASP's sizes differed by over a quarter at 3 of 36 sites of Pd and 12 of 55 of Pt.", "At Ba, Pd1 and Pd2, a coarser mesh of k-points may change the gradient by up to a quarter, or by 0.04 × 10²¹ V/m² where it is small."]}, "run_times": {"this_property": ["Our DFT code, r²SCAN single point with electric field gradients, 2 runs (28 atoms): 17 s (108 k-points) and 45 s (192 k-points) on 16 vCPUs (Intel Xeon).", "Our DFT code, r²SCAN single point (28 atoms, 196 k-points): 2.3 min on 16 vCPUs (Intel Xeon).", "Together these used 53 vCPU-minutes."]}}